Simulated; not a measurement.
{"formula": "Mn2VGe", "space_group": "Fm-3m", "property": "magnetocrystalline anisotropy and orbital moments", "method": {"name": "r²SCAN with spin–orbit coupling, by second variation with a local stand-in for r²SCAN's exchange–correlation kernel in the spins' response", "program": "dft", "known_error": "We haven't tested its orbital moments against measurements."}, "notes": ["In the calculated order, spins are opposed in all of the Mn–V pairs at 2.62 Å and in none of the Mn–Mn pairs at 3.03 Å. The real crystal's pattern can be another.", "Orbital moments are means over a site's atoms, within atomic spheres, in second variation, and positive where parallel to the atom's spin.", "The finest k-mesh has 729 points, with 44 empty bands and a smearing of 0.1 eV.", "The remaining notes are on the crystal's structure and ground state.", "r²SCAN can give a metal moments that are too large, or that the real one lacks, and can choose the wrong order.", "r²SCAN's large moments on Mn made several metals' volumes over 5% too large in our tests."], "values": {"anisotropy_constant_MJ_per_m3": null, "spin_magnetisation_T": 1.03, "orbital_moments_μB": {"spins along a": {"Mn": 0.008, "V": -0.018}}}, "structure": {"cell": {"a": 6.057}, "sites": [["Mn", "8c", 0.25, 0.25, 0.25], ["V", "4a", 0, 0, 0], ["Ge", "4b", 0.5, 0.5, 0.5]], "relaxed_in": "r²SCAN", "starting_structure": "a calculated one from the Materials Project"}, "ground_state": {"method": "r²SCAN", "program": "dft", "energy_above_hull_meV_per_atom": 0, "magnetic_order": "ferrimagnetic"}, "notes_on_the_results": {"notes": ["Spin–orbit coupling is added to the collinear state by second variation. In r²SCAN the spin moments within atomic spheres are Mn 3.48, V −1.89 μB.", "The crystal and its order are cubic, so to second order in the coupling no direction is favoured. The fourth-order constant that is left isn't calculated. In a metal it is usually some hundredths of a MJ/m³, but can be much more where an atom has a large orbital moment."]}, "run_times": {"this_property": ["r²SCAN single point with force-theorem magnetic anisotropy (4 atoms, 9×9×9 k-mesh, spin-polarised): 18 s on 4 vCPUs (AMD EPYC)."]}}